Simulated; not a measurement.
{"property": "how strain changes a hop's barrier", "host": "In0.5Ga0.5As ordered in (001) planes", "formula": "InGaAs2", "defect": "an interstitial O", "symbol": "O_i", "method": "Plane-wave PAW DFT, in a supercell of 256 sites with one k-point away from Γ, Gaussian smearing of 0.01 eV and no symmetry, at 0 K and without vibrations, dispersion or spin–orbit coupling. The starts are the lowest form and the highest saddle of the lowest path for long-range travel that a search with elastic bands had found in r²SCAN, without strain and with an older build. r²SCAN relaxed the atoms to 0.005 eV/Å without strain, and to 0.01 at each strain of the series. The saddle, to twice those forces, came from a minimum-mode search that tested its curvature and order once but not its ends, and was mostly followed by relaxations across that mode and our own Newton steps along it. HSE06 and PBEsol each moved the atoms again, without strain. Each method has its own lattice and elastic constants, and its cutoff's middle is 570 eV in r²SCAN, 510 eV in HSE06 and 510 eV in PBEsol. Each relaxed cell was searched for lower electronic states. A strained one starts from the unstrained structure and magnetic order, so another form may come lower under strain. Dipoles come from the stress less the perfect supercell's, averaged over the defect's own symmetry.", "known_error": "This kind missed its check against measurements. The main methods missed five measured migration volumes, all small, by 93% of their mean size on average. Only one was in a host with a gap, germanium, where r²SCAN has the right sign but over twice the size. No saddle's anisotropy was checked. A migration volume can depend on the supercell's size, mostly in oxides and Ge. In r²SCAN a larger supercell changed 13 of 77 migration volumes by over 10% and 0.5 Å³, with a median of 19% among those. Ten of them were among the 32 in oxides, and two among the five in Ge.", "definitions": "Strain and stress are positive in tension. The conventional cell's a lies along x and its b in the plane of x and y, and tensors are listed as xx, yy, zz, yz, xz and xy. The elastic dipole is minus the formation energy's slope in the strain, with the atoms' chemical potentials fixed. The relaxation volume is that energy's slope in the pressure, where 1 Å³ is 6.24 meV/GPa. It's the crystal's change of volume at a fixed number of sites. An atom's listed neighbours are only its nearest, and may leave out bonds that are over about a tenth longer. This ordered cell's [1 0 0] is zinc blende's [1 1 0]. The barrier is the saddle's energy over the lowest form's, which needn't lie beside it, and leaves out the defect's formation. The migration dipole is the saddle's less the mean over the lowest form's orientations, and a positive migration volume means that pressure raises the barrier. Under biaxial strain the crystal is a film on the named plane with a free face, and under uniaxial stress a bar along the named direction with free sides, both by linear elasticity. Slopes are for the printed orientation under each equivalent plane or direction. The series takes at each sign the one that lowers the energy most, as if the defect could turn, and does so for the form and the saddle separately, so it gives the easiest copy of this hop, which needn't be enough for long-range travel. The barrier's slopes hold only while a strain splits the lowest form's orientations by less than kT.", "notes": ["Another form lay within 0.15 eV of the lowest, and could fall below it under strain.", "This charge needn't be the stable one at a given Fermi level.", "Without strain, one such path runs only within one plane, or any equivalent one, and the search found none as low that spreads further.", "At a biaxial strain of +2% in r²SCAN, the lowest form may have changed its form, as an atom moved 1.18 Å."], "host_crystal": {"space_group": "P-4m2", "a_b_c_Å": {"r²SCAN": [4.153, 4.153, 5.922], "HSE06": [4.16, 4.16, 5.926], "PBEsol": [4.144, 4.144, 5.903]}, "volume_per_atom_Å3": {"r²SCAN": 25.54, "HSE06": 25.64, "PBEsol": 25.35}, "bulk_modulus_GPa": {"r²SCAN": 64, "HSE06": 64, "PBEsol": 61}, "elastic_constants_in_r²SCAN_GPa": {"C11": 118, "C12": 25, "C13": 48, "C33": 99, "C44": 46, "C66": 24}, "band_gap_eV": {"r²SCAN": 0.3, "HSE06": 0.61}, "gap_under_pressure_meV_per_GPa": {"r²SCAN": 96.0, "HSE06": 103.5}}, "lowest_form": {"charge": 0, "net_spin_μB": 0, "structure_in_r²SCAN": {"point_group_within_0.04_Å": "1", "in_words": "One O lies between the sites, with 1 As at 1.77 Å and 1 Ga at 1.82 Å. The host's other largest moves are As by 0.55 Å and Ga by 0.36 Å.", "nearest_atoms_Å": ["O 0.00 0.00 0.00", "As 0.19 -1.71 0.44", "Ga 0.19 1.12 -1.41"]}, "Bader_charges_and_volumes_in_r²SCAN": "O -1.26 e and 16.8 Å³; the perfect host's As -0.80 e and 30.9 Å³; the perfect host's Ga +0.78 e and 17.3 Å³; the perfect host's In +0.83 e and 22.9 Å³", "elastic_dipole_eV": {"r²SCAN": [2.3, 8.1, 5.7, -4.3, 0.0, 0.0], "HSE06": [2.5, 8.4, 5.9, -4.4, 0.0, 0.1], "PBEsol": [2.3, 7.3, 5.4, -3.9, 0.0, 0.1]}, "relaxation_volume_Å3": {"r²SCAN": 13.4, "HSE06": 13.9, "PBEsol": 13.1}}, "saddle": {"charge": 0, "net_spin_μB": 0, "structure_in_r²SCAN": {"point_group_within_0.04_Å": "2", "in_words": "One O lies between the sites, with 1 Ga at 1.81 Å and 2 As at 2.16 Å. The host's other largest moves are Ga by 0.47 Å.", "nearest_atoms_Å": ["O 0.00 0.00 0.00", "Ga -1.28 1.28 0.00", "As 1.31 0.94 -1.44", "As -0.94 -1.31 1.44"]}, "Bader_charges_and_volumes_in_r²SCAN": "O -1.06 e and 14.8 Å³", "elastic_dipole_eV": {"r²SCAN": [6.5, 6.5, 4.2, -1.4, -1.4, -1.0], "HSE06": [6.6, 6.6, 4.2, -1.3, -1.3, -1.2], "PBEsol": [6.2, 6.2, 4.1, -1.2, -1.2, -1.0]}, "relaxation_volume_Å3": {"r²SCAN": 14.5, "HSE06": 14.6, "PBEsol": 14.3}}, "hop": {"largest_moves_between_its_ends": "O by (-0.6, -0.6, 1.2) Å", "barrier_eV": {"r²SCAN": 1.5, "HSE06": 1.66, "PBEsol": 1.21}, "migration_dipole_eV": {"r²SCAN": [1.3, 1.3, -1.4, -1.4, -1.4, -1.0], "HSE06": [1.1, 1.1, -1.7, -1.3, -1.3, -1.2], "PBEsol": [1.3, 1.3, -1.3, -1.2, -1.2, -1.0]}, "migration_volume_Å3": {"r²SCAN": 1.1, "HSE06": 0.6, "PBEsol": 1.3}, "slopes_of_the_barrier": {"meV_per_%_of_biaxial_strain": {"(0 0 1)": {"r²SCAN": -39, "HSE06": -39, "PBEsol": -40}}, "meV_per_%_of_strain_under_uniaxial_stress": {"[1 0 0], [0 1 0]": {"r²SCAN": -19, "HSE06": -19, "PBEsol": -18}}}, "classical_rates_with_an_assumed_prefactor_of_1e13_per_s": {"at_400_°C": {"log10_of_hops_per_s": {"r²SCAN": 1.8, "HSE06": 0.6, "PBEsol": 4.0}, "factor_at_1_GPa_of_pressure": {"r²SCAN": 0.89, "HSE06": 0.93, "PBEsol": 0.87}, "range_of_the_methods_in_decades": 3.4}}}, "agreement_of_the_methods": "Each of the defect's volumes and slopes has 3 methods. Of the 5 that aren't close to zero, they agree on every sign, and their range is a median 6% of the largest size.", "series_in_r²SCAN": {"hydrostatic_pressure": {"volume_change_%": [-1.5, 0.0, 1.5], "pressure_GPa": [1.0, 0.0, -0.92], "lowest_form": {"change_in_formation_energy_meV": [81, 0, -79], "mean_distance_from_O_to_its_1_nearest_As_Å": [1.774, 1.773, 1.773]}, "saddle": {"change_in_formation_energy_meV": [88, 0, -85], "mean_distance_from_O_to_its_1_nearest_Ga_Å": [1.808, 1.81, 1.812]}, "barrier_eV": [1.502, 1.495, 1.489]}, "biaxial_strain_on_(0 0 1)": {"strain_%": [-2.0, -1.0, 0.0, 1.0, 2.0], "stress_GPa": [-2.09, -1.01, 0.0, 0.94, 1.8], "volume_change_per_unit_strain": 1.04, "lowest_form": {"change_in_formation_energy_meV": [98, 49, 0, -50, -116], "mean_distance_from_O_to_its_1_nearest_As_Å": [1.776, 1.775, 1.773, 1.772, 1.758]}, "saddle": {"change_in_formation_energy_meV": [170, 87, 0, -90, -182], "mean_distance_from_O_to_its_1_nearest_Ga_Å": [1.806, 1.808, 1.81, 1.813, 1.815]}, "barrier_eV": [1.568, 1.534, 1.495, 1.455, 1.429]}, "uniaxial_stress_along_[1 0 0]_unless_another_is_named": {"strain_%": [-1.0, 0.0, 1.0], "stress_GPa": [-0.98, 0.0, 0.93], "volume_change_per_unit_strain": 0.51, "lowest_form": {"direction": ["[1 0 0]", null, "[0 1 0]"], "change_in_formation_energy_meV": [-6, 0, -53], "mean_distance_from_O_to_its_1_nearest_As_Å": [1.775, 1.773, 1.773]}, "saddle": {"change_in_formation_energy_meV": [42, 0, -45], "mean_distance_from_O_to_its_1_nearest_Ga_Å": [1.809, 1.81, 1.811]}, "barrier_eV": [1.543, 1.495, 1.503]}}, "run_times": ["r²SCAN relaxation and search for lower states of the perfect supercell, in the DFT code (256 atoms): 407 s on 32 vCPUs (AMD EPYC).", "r²SCAN relaxation and search for lower states, in the DFT code (257 atoms): 540 s on 32 vCPUs (AMD EPYC).", "r²SCAN relaxations and searches for lower states under strain of the perfect supercell, in the DFT code, 4 runs (256 atoms): 716 to 1,276 s each on 32 vCPUs (AMD EPYC).", "r²SCAN relaxations and searches for lower states under strain, in the DFT code (257 atoms): 4,759 s on 32 vCPUs (AMD EPYC).", "r²SCAN saddle search and search for lower states, in the DFT code (257 atoms): 2,027 s on 32 vCPUs (AMD EPYC).", "r²SCAN saddle searches and searches for lower states under strain, in the DFT code (257 atoms): 3,315 s on 32 vCPUs (AMD EPYC).", "HSE06 relaxation and search for lower states of the perfect supercell, in the DFT code (256 atoms): 148 s on one H200.", "HSE06 relaxation and search for lower states, in the DFT code (257 atoms): 158 s on one H200.", "HSE06 saddle search and search for lower states, in the DFT code (257 atoms): 157 s on one H200.", "PBEsol relaxation and search for lower states of the perfect supercell, in the DFT code (256 atoms): 284 s on 32 vCPUs (AMD EPYC).", "PBEsol relaxation and search for lower states, in the DFT code (257 atoms): 291 s on 32 vCPUs (AMD EPYC).", "PBEsol saddle search and search for lower states, in the DFT code (257 atoms): 293 s on 32 vCPUs (AMD EPYC)."]}